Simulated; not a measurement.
{"formula": "Tm2MgSe4", "space_group": "Fd-3m", "property": "band gap's change with temperature", "method": {"name": "the non-adiabatic theory of Allen, Heine and Cardona, with r²SCAN's electrons and harmonic phonons from displaced atoms in a supercell, and a learned potential's thermal expansion", "program": "VASP 6.6.1, with our DFT code for the Born charges, the electronic permittivity and the expansion's effect on the gap; UPET 0.3.1 for the learned potentials; phonopy 4.13.0 to test the phonons; and our own scripts for the force constants, the longest polar waves, Fröhlich's estimate and the expansion", "known_error": "In our tests on tetrahedral group IV, III–V and II–VI semiconductors, 12 slopes near 300 K were typically 12% off measurement, mostly too gentle, and 15 zero-point shifts 40% off (most against the values in Miglio et al., arXiv:2011.12765), mostly too large in size, but other crystals may err far more: in LiH the method missed nearly all of the gap's measured fall from 0 to 300 K."}, "notes": ["Each shift, and each change of the cell, is from the static crystal, whose atoms are at rest. A band edge's shift is positive upward in energy. The edges' wave vectors are the ground state's, and a real or warm crystal may order its valleys otherwise. Excitons, spin–orbit coupling and the phonons' anharmonicity are left out.", "The thermal expansion is by the quasi-harmonic approximation to first order, in the learned potential PET-OMat, on a structure that the potential relaxed and DFT didn't. Its strains are put on the cell that is given, and DFT gives their effect on the gap.", "Such potentials' expansions are typically 10 to 20% off measurement, and sometimes far more.", "Of the learned potentials that we use for expansion, no other suits all its elements, to check it by.", "The phonons were calculated in one supercell, of 56 atoms and with one wave vector for its electrons, and interpolated to a mesh of 10×10×10, with a correction for longer polar waves.", "A broadening of the levels by 20 meV leaves the polar phonons' part of the slope unsure by about 20%, and usually too steep.", "Those runs hold the 4f electrons of Tm in the core.", "The vibrations are calculated without rVV10, in the cell that was relaxed with it.", "Fröhlich's binding, αħω, is what the field of the polar phonons alone would give a carrier at its band edge, and is only for comparison. Its mass is the square of the mean of √m over directions and over the edge's bands, a polar phonon's energy from the edge.", "The gap at 300 K is the ground state's gap plus the shift, so it has that gap's error.", "The remaining notes are on the crystal's structure and ground state.", "Tm is calculated as trivalent, with its 4f electrons held in the core, so their moment and levels are left out. Its PAW file is pslibrary's, regenerated with an added f projector that was set by agreement with VASP.", "Tm's empty 4f level may really lie below the conduction band, and narrow the gap.", "The gap in r²SCAN+rVV10 is typically 20 to 30% too narrow, by our tests."], "caution": "Some of these results are doubtful; see the notes after them.", "structure": {"origin_choice": 2, "cell": {"a": 11.449}, "sites": [["Tm", "16c", 0, 0, 0], ["Mg", "8b", 0.375, 0.375, 0.375], ["Se", "32e", 0.2449, 0.2449, 0.2449]], "relaxed_in": "r²SCAN+rVV10", "starting_structure": "a calculated one from the Materials Project"}, "values": {"slope_at_300_K_meV_per_K": -0.24, "zero_point_shift_meV": -91, "shift_at_300_K_meV": -135, "change_from_0_to_300_K_meV": -44, "band_gap_at_300_K_in_r²SCAN+rVV10_eV": 1.71, "by_vibrations_at_a_fixed_lattice": {"slope_at_300_K_meV_per_K": -0.28, "zero_point_shift_meV": -97, "shift_at_300_K_meV": -148}, "by_thermal_expansion": {"slope_at_300_K_meV_per_K": 0.04, "zero_point_shift_meV": 6, "shift_at_300_K_meV": 13}, "valence_edge_at_a_fixed_lattice": {"at": "Γ", "slope_at_300_K_meV_per_K": 0.27, "zero_point_shift_meV": 62, "shift_at_300_K_meV": 118}, "conduction_edge_at_a_fixed_lattice": {"at": "Γ", "slope_at_300_K_meV_per_K": -0.01, "zero_point_shift_meV": -35, "shift_at_300_K_meV": -30}, "frohlich_coupling": {"hole": 1.9, "electron": 1.3}, "frohlich_binding_meV": {"hole": 54, "electron": 37}, "frohlich_mass_m_e": {"hole": 0.82, "electron": 0.38}, "mean_electronic_permittivity": 5.6, "mean_static_permittivity": 12.2, "mean_polar_phonon_meV": 28, "mean_phonon_meV": 18, "rms_displacement_along_one_axis_pm": {"Mg": {"0 K": 5.9, "300 K": 10.9}, "Se": {"0 K": 4.3, "300 K": 9.8}, "Tm": {"0 K": 3.6, "300 K": 10.0}}, "volume_change_in_a_learned_potential_percent": {"0 K": 0.36, "300 K": 0.84}}, "ground_state": {"method": "r²SCAN+rVV10", "program": "our DFT code", "energy_above_hull_meV_per_atom": 1, "band_gap_eV": 1.84, "magnetic_order_without_4f_moments": "none"}, "notes_on_the_results": {"notes": ["Halving that mesh moves the shifts at 0 and 300 K by 30 and 13 meV, and the slope by 0.08 meV/K, so they are rough.", "In VASP's runs for the vibrations, the gap between the wave vectors of the ground state's edges is 1.86 eV before any shift.", "The remaining notes are on the crystal's structure and ground state.", "Learned potentials relaxed some other structures of this formula and put them higher, and DFT didn't calculate them, so one may still be lower."]}, "run_times": {"this_property": ["Our DFT code, r²SCAN single point (14 atoms, 4×4×4 k-mesh): 9 s on 4 vCPUs (AMD EPYC).", "Our DFT code, r²SCAN DFPT permittivity and Born charges with their ground state (14 atoms, 4×4×4 k-mesh, 6×6×6 k-mesh for the field's response in a reduced basis): 3.2 min on 16 vCPUs (AMD EPYC).", "The learned potential PET-OMat, relaxation, and quasi-harmonic phonons in supercells (14-atom unit cell): 78 s on 4 vCPUs (AMD EPYC).", "Our DFT code, r²SCAN+rVV10 single point, 4 runs (14 atoms, 5×5×5 k-mesh): 11 to 12 s each on 4 vCPUs (AMD EPYC), summing to 46 s.", "Our DFT code, r²SCAN+rVV10 single point with band energies, 4 runs (14 atoms, 3×3×3 k-mesh, bands at 8 k-points): 9 to 11 s each on 4 vCPUs (AMD EPYC), summing to 41 s."]}}